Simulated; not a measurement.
{"formula": "Ni(AsF6)2", "space_group": "P-1", "property": "refractive index and optical absorption", "method": {"name": "r²SCAN+U+rVV10 by independent particles, moved to HSE06's gap, without excitons, local fields, phonons or spin–orbit coupling", "program": "dft", "known_error": "We have no test on magnets, and in our tests on 54 other crystals with direct gaps over 1.2 eV, it missed the refractive index measured below the gap by 3% on average."}, "notes": ["In a magnet one shift for all transitions is crude, and those within an ion's own shell, which colour many such crystals, are missing. Local fields would lower the index and the absorption most for light polarised perpendicular to its layers. In our tests on four layered semiconductors, that index less the one within the layers was 0.2 to 0.6 too high, so a large birefringence may be half the real one, and a small one many times too small or of the wrong sign.", "The onsets share the error of HSE06's gap. In our tests on 44 magnetic insulators of 3d metals, HSE06 missed the measured gap, mostly an edge of absorption, by 0.7 eV on average, and was usually too wide.", "The remaining notes are on the crystal's structure and ground state.", "In our tests on five chlorides and bromides, the gap in r²SCAN with a U was up to 1.5 eV too narrow. We have tested no fluoride, whose gap may be several eV too narrow.", "r²SCAN+U+rVV10 can choose the wrong magnetic order, or give one to a crystal that really has none."], "values": {"refractive_index_at_long_wavelengths": 1.49, "electronic_permittivity": 2.23, "refractive_index_at_589_nm": 1.5, "birefringence_at_long_wavelengths": 0.004, "birefringence_at_589_nm": 0.004, "abbe_number": 78, "onset_of_direct_absorption_at_1_per_μm_eV": 6.69, "onset_above_band_gap_eV": 0.41, "onset_of_direct_absorption_at_10_per_μm_eV": 7.49, "direct_absorption_at_589_nm_per_μm": 0, "efficiency_of_an_ideal_solar_cell_0.5_μm_thick_by_direct_absorption_percent": 0.0}, "structure": {"cell": {"a": 4.777, "b": 5.158, "c": 8.312, "alpha": 74.61, "beta": 89.84, "gamma": 62.49}, "sites": [["Ni", "1a", 0, 0, 0], ["As", "2i", 0.2601, 0.5067, 0.74], ["F", "2i", 0.0217, 0.2721, 0.4294], ["F", "2i", 0.0029, 0.7228, 0.8686], ["F", "2i", 0.0742, 0.2683, 0.7992], ["F", "2i", 0.4378, 0.7307, 0.7144], ["F", "2i", 0.4745, 0.7354, 0.0632], ["F", "2i", 0.4832, 0.7376, 0.3578]], "relaxed_in": "r²SCAN+U+rVV10 (U = 2.4 eV on Ni)", "starting_structure": "a guess, made by putting other elements into another crystal's structure, and relaxing or resizing it with learned potentials"}, "ground_state": {"method": "r²SCAN+U+rVV10", "program": "dft", "energy_above_hull_meV_per_atom": 0, "magnetic_order": "antiferromagnetic"}, "notes_on_the_results": {"notes": ["Every transition is moved up by 1.16 eV, which makes the least direct gap 6.29 eV, as in HSE06. That is also its band gap.", "The transition across r²SCAN+U+rVV10's least direct gap is forbidden or nearly so: its Kane energy 2|p|²/m is under 0.01 eV. No transition at that point up to 3.0 eV higher has a mean Kane energy of 1 eV.", "Direct absorption that is under 1 per μm, but can still matter in a thick piece, begins at the least direct gap of 6.29 eV.", "Some polarisation reaches 1 per μm at 6.51 eV, and at 6.83 eV all of them do, a spread of 0.31 eV. The first polarisation lies at 10° from a and the last at 27° from a, 23° apart. In between, the strongest absorption falls back to 1.2 per μm, at 6.66 eV.", "Up to 13 eV, the mean ε₂, smoothed by 0.1 eV, has peaks of 1.3 at 8.3 eV and 1.0 at 11.6 eV."]}, "run_times": {"this_property": ["HSE06 single point with band energies (30 atoms, 16 k-points, bands at 4 k-points, spin-polarised): 44 s on 16 vCPUs (AMD EPYC).", "r²SCAN+U+rVV10 single point with independent-particle optics (30 atoms, 128 k-points, 222 bands, k·p interpolation between the k-points, spin-polarised): 2.2 min on 16 vCPUs (AMD EPYC).", "r²SCAN+U+rVV10 single point with independent-particle optics (30 atoms, 128 k-points, 1 k-point for the optics, 63 empty bands, spin-polarised): 2.5 min on 16 vCPUs (AMD EPYC).", "Together these used 86 vCPU-minutes."]}}